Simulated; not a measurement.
{"formula": "ScZr2Fe", "space_group": "Immm", "property": "altermagnetism and spin splitting", "method": {"name": "r²SCAN", "program": "dft", "known_error": "Its classing of a given order agreed with a second analysis for all 137 antiferromagnets in our tests, so it is as sure as the calculated order and structure."}, "notes": ["The remaining notes are on the crystal's structure and ground state.", "r²SCAN puts the magnetic metals Cr, Fe and Co too low in energy beside many of their compounds, so one that has been made can seem unstable, most of all where that element is among its competing phases.", "r²SCAN can give a metal moments that are too large, or that the real one lacks, and can choose the wrong order."], "values": {"is_altermagnet": false, "largest_spin_moment_within_a_sphere_μB": 1.44}, "structure": {"cell": {"a": 3.329, "b": 4.903, "c": 9.752}, "sites": [["Sc", "2a", 0, 0, 0], ["Zr", "4j", 0.5, 0, 0.2948], ["Fe", "2c", 0.5, 0.5, 0]], "relaxed_in": "r²SCAN", "starting_structure": "a calculated one from the Alexandria database"}, "ground_state": {"method": "r²SCAN", "program": "dft", "energy_above_hull_meV_per_atom": 107, "magnetic_order": "antiferromagnetic"}, "notes_on_the_results": {"notes": ["In the calculated order, spins are parallel out to 4.90 Å, and opposed in all of the Fe–Fe pairs at 5.71 Å and in none at 5.93 Å. The real crystal's pattern can be another.", "It isn't an altermagnet, since a translation takes one spin's atoms to the other's, which makes the two spins' bands the same at every k-point. None of the orders that were searched is one."]}}